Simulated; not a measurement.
{"formula": "C4H10DyN3O12", "space_group": "P-1", "property": "point defect", "of": {"defect": "H vacancy", "site": ["H", "2i", 0.2459, 0.86, 0.5278]}, "method": {"name": "r²SCAN+rVV10 supercell at one k-point, searched from several starting structures in PBEsol, corrected for its size, and set against HSE06's band edges", "program": "VASP 6.6.1, with our DFT code for the band edges and the permittivity, and pydefect 0.10.1 for the correction"}, "notes": ["The remaining notes are on the crystal's structure and ground state.", "Dy is calculated as trivalent, with its 4f electrons held in the core, so their moment and levels are left out. Its PAW file is pslibrary's, regenerated with an added f projector that was set by agreement with VASP.", "The gap in r²SCAN+rVV10 is usually too narrow, but the 4f levels that are left out, above all Pr's and Tb's, can really lie inside a wide gap, and make the real one narrower still."], "caution": "Some of these results are doubtful; see the notes after them.", "values": {"stable_charges": null, "transition_levels": null, "formation_energy_with_fermi_level_at_valence_band_top_eV": null, "formation_energy_with_fermi_level_in_mid_gap_eV": null}, "structure": {"cell": {"a": 7.871, "b": 8.675, "c": 9.564, "alpha": 66.84, "beta": 89.26, "gamma": 71.39}, "sites": [["Dy", "2i", 0.0909, 0.4798, 0.2567], ["C", "2i", 0.0968, 0.7416, 0.4406], ["C", "2i", 0.1117, 0.1908, 0.0881], ["C", "2i", 0.1715, 0.8892, 0.4195], ["C", "2i", 0.195, -0.0086, 0.1414], ["O", "2i", 0.0145, 0.2791, 0.465], ["O", "2i", 0.0173, 0.2708, 0.9597], ["O", "2i", 0.1422, 0.2614, 0.1723], ["O", "2i", 0.1539, 0.6502, 0.3648], ["O", "2i", 0.205, 0.3439, 0.6958], ["O", "2i", 0.2133, 0.5057, 0.8167], ["O", "2i", 0.2648, 0.8293, 0.8188], ["O", "2i", 0.3394, 0.5133, 0.1199], ["O", "2i", 0.3638, 0.2909, 0.4231], ["O", "2i", 0.4349, 0.9572, 0.6684], ["O", "2i", 0.4716, 0.8917, 0.9124], ["O", "2i", 0.4555, 0.387, 0.7323], ["N", "2i", 0.2928, 0.9066, 0.2989], ["N", "2i", 0.2938, 0.4106, 0.7493], ["N", "2i", 0.3894, 0.8907, 0.8039], ["H", "2i", 0.0623, 1.0166, 0.3869], ["H", "2i", 0.0911, 0.934, 0.1384], ["H", "2i", 0.2459, 0.86, 0.5278], ["H", "2i", 0.2912, 0.9621, 0.0643], ["H", "2i", 0.3098, 0.6033, 0.0146], ["H", "2i", 0.3367, 0.2224, 0.5233], ["H", "2i", 0.3725, 0.9796, 0.3056], ["H", "2i", 0.3824, 0.7824, 0.3155], ["H", "2i", 0.43, 0.5384, 0.1685], ["H", "2i", 0.4413, 0.2018, 0.3889]], "relaxed_in": "r²SCAN+rVV10", "starting_structure": "a measured one from the Crystallography Open Database"}, "ground_state": {"method": "r²SCAN+rVV10", "program": "our DFT code", "energy_above_hull_meV_per_atom": 349, "magnetic_order_without_4f_moments": "none"}, "notes_on_the_results": {"notes": ["Charges from +3 to −1 were calculated, in a supercell of 120 atoms whose images lie 9.7 Å apart. There, at one mean-value k-point, away from Γ, VASP relaxed eleven defect structures with PBEsol, and then, with r²SCAN+rVV10, the best at each charge that the defect held. A relaxation stops, often at its first step in the second functional, once it is predicted to gain under 4 meV more in the first or 8 meV in the second, and that gain is counted. One that runs out of steps may have up to 50 meV left. The size correction (after Kumagai and Oba) uses a static permittivity of 4.9 to 5.6 by axis. Of two sites it is on the one that is lowest at a charge of +1, by 1.57 eV in PBEsol. Its other charges were started only there, and on another site its levels may differ. Of the ten sites that H has, only three were calculated.", "The band edges are HSE06's, by our DFT code, 5.2 eV apart. Aligned by the mean electrostatic potential, HSE06's valence-band top lies 0.95 eV below r²SCAN+rVV10's, and its conduction-band bottom 0.58 eV above r²SCAN+rVV10's, whose gap is 3.65 eV with the supercell's settings. The 4f electrons of Dy are held in the core, so any band edge, level or trapping that they would bring is left out. Unless it is said below, a deep level stays put while those edges move, so its depth changes by that edge's shift.", "The defect's levels aren't settled, since at a charge of +3, +2 and +1 a run didn't finish or didn't settle.", "The study goes on without counting those runs of the defect, so none of the numbers below is settled. That leaves no calculated state at a charge of +3 and +2, though one there may be stable. It may lie far lower, so any formation energy below may be far too high, and any charge beyond those that were calculated is a guess. As the Fermi level rises through the gap, the defect's charge goes from +1 to 0, then −1. (+1/0) lies 0.35 eV above the valence-band top and 4.84 eV below the conduction-band bottom. (0/−1) lies 3.28 eV above the valence-band top and 1.91 eV below the conduction-band bottom.", "At a charge of +1, its nearest C (at first 1.09 Å away) moves about 0.3 Å outwards. At a charge of 0, with one unpaired electron and 64% of the atoms' spin on one C, its nearest C (at first 1.09 Å away) moves about 0.05 Å outwards. At a charge of −1, its nearest C (at first 1.09 Å away) moves about 0.1 Å outwards.", "Formation energy, not settled: 1.28 eV with the Fermi level in mid-gap (0.93 eV at the valence-band top and −0.63 eV at the conduction-band bottom), with a chemical potential, counted from the element at 0 K, of −0.77 eV for H, in equilibrium with solid CO₂ from the Materials Project, solid H₂O from the Materials Project and solid NH₄HCO₃ from the Materials Project. By these energies the crystal can't form from H₂, N₂ and O₂ at 1000 K and 1 bar (−0.71 eV for H, −1.03 eV for N and −1.10 eV for O), so, of the growths that its competing phases allow, the one that needs the least of those gases is taken, whether or not it is the best. Where the energy is below zero, the defect would form until it had moved the Fermi level. These energies put the crystal 346 meV per atom above its competing phases of other formulas, so it is taken as level with them, which narrows the chemical potentials' range or fixes them.", "At a charge of −1 the defect can capture a hole from the valence-band top, which frees 3.28 eV. Its luminescence isn't settled, since its levels aren't, so these numbers are only for information. The atoms then move, by 2.6 amu^½ Å in mass-weighted distance, and give 1.01 eV to phonons, so the emission peaks at 2.27 eV. Of that relaxation, 0.36 eV is the correction for the cell's size, mostly for the ions' polarisation beyond it. The motion and its forces are only those within the cell. By the forces that set off that motion, the phonons' mean energy is 143 meV, and so the Huang–Rhys factor is 7.1. That makes the band 0.89 eV wide at half its height in the cold, and 0.90 eV at 300 K. The two states' parabolas cross 1.3 eV up, which is the classical barrier to capture without light. Any error in HSE06's gap passes into these energies.", "At a charge of +3, +2 and +1 at least one starting structure didn't settle, or rearranged the whole cell, and is left out. It didn't settle on every site, so a lower one may have been missed. (+1/0) lies inside r²SCAN+rVV10's own valence band, and is in the gap only if it really stays put while that edge moves to HSE06's.", "The remaining notes are on the crystal's structure and ground state.", "Its volume ends 5% smaller than in the measured structure from which it began. The calculation leaves out thermal and zero-point expansion."], "on_the_method": {"known_error": "This sort of defect wasn't checked systematically, but donors' levels deeper than 0.1 eV were 0.4 eV from measured ones on average, and anion vacancies' 0.6 eV; formation energies were 0.5 eV off for Schottky and Frenkel pairs, nearly all in halides, and a like calculation of neutral oxygen vacancies was 0.8 eV off."}}, "run_times": {"this_property": ["Our DFT code, r²SCAN single point, 2 runs (60 atoms): 11 s (18 k-points) and 25 s (72 k-points) on 16 vCPUs (AMD EPYC).", "Our DFT code, r²SCAN single point with band energies, 3 runs (60 atoms): from 17 s (18 k-points, bands at 45 k-points) to 28 s (18 k-points, bands at 108 k-points) on 16 vCPUs (AMD EPYC), summing to 65 s.", "Our DFT code, HSE06 single point with band energies (60 atoms, 12 k-points, bands at 2 k-points): 6.0 min on 16 vCPUs (Intel Xeon).", "Our DFT code, r²SCAN DFPT Γ-point phonons, permittivity and Born charges with their ground state (60 atoms, 18 k-points): 48 min on 16 vCPUs (AMD EPYC).", "pydefect, finite-size charge corrections, 6 runs: 2 to 4 s each on 4 vCPUs (AMD EPYC), summing to 17 s.", "Its runs, timed or not, include those on the perfect crystal, and any on an element, but not those behind its hull of competing phases."]}}